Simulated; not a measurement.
{"formula": "Ba4Bi3CuO12", "space_group": "Im-3m", "property": "lattice thermal conductivity", "of": {"temperature_K": 300}, "method": {"name": "harmonic phonons by finite displacements in r²SCAN", "program": "Our DFT code for the forces and phonopy 4.13 for the interpolation, with our own scripts for the force constants and sums", "known_error": "In our tests of r²SCAN, 11 of 136 crystals with a measured structure had an imaginary mode, and in 7 crystals whose lowest mode was at 20i to 73i cm⁻¹, VASP's lay within 9 cm⁻¹ of it."}, "notes": ["The electrons are smeared by 0.15 eV, which weakens any anomaly that comes from the Fermi surface.", "The k-points can move a metal's low modes far: in our tests a denser mesh raised one by half in one metal, and made a large imaginary one real in another.", "The spectrum is that of this magnetic state, and weak moments that the real metal lacks could hide an instability.", "The vibrations are calculated without spin–orbit coupling, which can shift them with such heavy atoms.", "The remaining notes are on the crystal's structure and ground state.", "r²SCAN binds monovalent Cu in oxides too weakly against divalent Cu and the metal, by about 0.1 eV for each Cu atom in our test against measurement. So it makes Cu₂O unstable against CuO and Cu, though the real one is stable.", "Without a U, r²SCAN can turn an insulating oxide or halide with moments into a metal.", "r²SCAN can give a metal moments that are too large, or that the real one lacks, and can choose the wrong order."], "caution": "Some of these results are doubtful; see the notes after them.", "values": {"conductivity_W_per_m_K": null}, "structure": {"cell": {"a": 8.485}, "sites": [["Ba", "8c", 0.25, 0.25, 0.25], ["Bi", "6b", 0, 0.5, 0.5], ["Cu", "2a", 0, 0, 0], ["O", "12d", 0.25, 0, 0.5], ["O", "12e", 0.2517, 0, 0]], "relaxed_in": "r²SCAN", "starting_structure": "a calculated one from the Alexandria database"}, "ground_state": {"method": "r²SCAN", "program": "our DFT code", "energy_above_hull_meV_per_atom": 18, "magnetic_order": "ferromagnetic"}, "notes_on_the_results": {"notes": ["No conductivity was calculated, since the Boltzmann equation needs every phonon to be real.", "There are imaginary modes at 1 of the 3 wavevectors that were calculated. The lowest calculated mode is 68i cm⁻¹ at H. It has 100% of its kinetic energy on O. O moves furthest. So in r²SCAN the crystal would distort at 0 K, but that functional can invent such a mode in a magnetic metal. In our test it gave a stable ferromagnet (hcp Co) a mode of about 250i cm⁻¹ in two codes, where PBEsol has a real one at 266 cm⁻¹."]}, "run_times": {"this_property": ["Our DFT code, r²SCAN single point, 34 runs (spin-polarised): from 13 s (20 atoms, 8×8×8 k-mesh) to 11 min (40 atoms, 256 k-points) on 16 vCPUs (AMD EPYC), summing to 2.6 h.", "phonopy, phonon spectrum and thermal properties from given force constants (20 atoms): 2 s on 4 vCPUs (AMD EPYC).", "phonopy, phonon density of states from given force constants (20 atoms): 2 s on 4 vCPUs (AMD EPYC).", "Together these used 42 vCPU-hours."]}}